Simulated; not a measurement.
{"formula": "AgCuF4", "space_group": "P2_1/c", "property": "magnetic ground state among collinear orders", "method": {"name": "r²SCAN", "program": "dft", "known_error": "On insulators without a U in our tests, it told rightly whether a magnet has a net moment or is an antiferromagnet in 124 of 135, missed measured ordered moments by 0.4 μB on average, and gave an order to 9 of 22 that really have none. Its competing phases and elements may have used one too. Put on one zero, their energies agreed within 0.13 meV per atom in nine of ten, but about one magnetic run in fifty ended in another state."}, "notes": ["The moments are spins alone, and a site's is that within a sphere whose radius is about 0.4 of its atom's shortest bond.", "A label such as F2 counts that element's sites, in the structure's order."], "caution": "Some of these results are doubtful; see the notes after them.", "values": {"magnetic_order": "antiferromagnetic", "kind_of_order_is_decided_in_this_method": false, "net_moment_μB_per_formula_unit": 0.0, "site_moments_μB": {"Ag": [0.48, -0.48], "Cu": [0.75, -0.75], "F2": [0.14, -0.14, 0.02, -0.02]}, "list_of_orders": [{"order": "the ground state's order (spins opposed in half of the Ag–Cu pairs at 3.34 Å, half at 3.79 Å, half of the Ag–Ag pairs at 3.84 Å and half of the Cu–Cu pairs at 3.84 Å)", "energy_meV_per_magnetic_atom": -51}, {"order": "spins opposed in none of the Ag–Cu pairs at 3.34 Å, all at 3.79 Å, all of the Ag–Ag pairs at 3.84 Å and all of the Cu–Cu pairs at 3.84 Å", "energy_meV_per_magnetic_atom": -34}, {"order": "spins opposed in half of the Ag–Cu pairs at 3.34 Å, all at 3.79 Å, half of the Ag–Ag pairs at 3.84 Å and half of the Cu–Cu pairs at 3.84 Å", "energy_meV_per_magnetic_atom": -34}, {"order": "Ag opposed to Cu (spins opposed in all of the Ag–Cu pairs at 3.34 Å, all at 3.79 Å, none of the Ag–Ag pairs at 3.84 Å and none of the Cu–Cu pairs at 3.84 Å)", "energy_meV_per_magnetic_atom": -33}, {"order": "parallel spins", "energy_meV_per_magnetic_atom": 0}]}, "structure": {"cell": {"a": 5.592, "b": 5.127, "c": 5.709, "beta": 107.51}, "sites": [["Ag", "2a", 0, 0, 0], ["Cu", "2d", 0.5, 0, 0.5], ["F", "4e", 0.1898, 0.1708, 0.4346], ["F", "4e", 0.3532, 0.6864, 0.7015]], "relaxed_in": "r²SCAN", "starting_structure": "a calculated one, made by putting other elements into a structure from the Materials Project or the Crystallography Open Database and relaxing it with the learned potential PET-OMat"}, "ground_state": {"method": "r²SCAN", "program": "dft", "energy_above_hull_meV_per_atom": 12}, "notes_on_the_results": {"notes": ["By their coarse meshes of k-points, the list's energies can be several meV off.", "The magnetic order is undecided, since a last start reached a state below the one that is given, and no other orders were tried there. Spins are opposed in half of the Ag–Cu pairs at 3.34 Å and in half at 3.79 Å. The pairs that F bridges at over 140° are Ag–F–Cu at 3.79 Å (146°), all opposed.", "This is the lowest state, but for one that is told of below, found from 29 collinear starts. The list's distances and energies, per Ag or Cu atom, are from rougher runs with fewer k-points, on one structure close to the final one. With the two compared states relaxed and with the full k-points, this state lies 118 meV per Ag or Cu atom below the state without moments. The list leaves out further states, from −21 up.", "Relaxed from the opposed order's symmetrised structure and larger moments, the crystal reaches a state with parallel spins that lies 33 meV per Ag or Cu atom below the state that is given.", "Without a U, the gap in r²SCAN of a compound with moments on an open d shell can be several times too narrow."]}}